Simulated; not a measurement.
{"formula": "GaTe", "space_group": "C2/m", "property": "the gap, split-off energies, and Rashba and valley splittings of an insulator", "method": {"name": "a study of the band edges with spin–orbit coupling, starting from the crystal as relaxed in r²SCAN+rVV10", "program": "dft", "settings": {"functional": "r2SCAN"}, "run_in": "r²SCAN with spin–orbit coupling", "as_run": ["The DFT code calculated the crystal again in r²SCAN with spin–orbit coupling, self-consistently and with no atom moved."], "in_general": "The DFT code finds the band edges self-consistently with spin–orbit coupling, on the ground state's structure. A Rashba or other linear coefficient is half the slope at which the spins' branches part, from where time reversal joins them. In r²SCAN, split-off energies lie typically 5% under the measurements in Carrier and Wei (arXiv:cond-mat/0403409). One giant Rashba splitting matches Sakano's photoemission (arXiv:1205.3005). The gaps are too narrow. The DFT code gives the levels and spins. Our own scripts take their differences and slopes, and take the crystal field out of a split-off energy by Hopfield's model."}, "notes": ["The DFT code calculated the crystal again in r²SCAN with spin–orbit coupling, self-consistently and with no atom moved.", "The crystal has an inversion, which with time reversal keeps every level twofold, so no band's spins are split."], "values": {"band_gap_with_spin–orbit_coupling_in_r²SCAN_in_eV": 1.28, "split-off_energy_of_the_valence_edge_in_r²SCAN_in_eV": null, "spin_splitting_at_the_valence_edge_in_r²SCAN_in_meV": 0, "linear_coefficient_of_the_valence_edge's_spin_splitting_in_r²SCAN_in_eV_Å": 0, "share_of_Rashba's_pattern_in_the_valence_edge's_spins_in_r²SCAN_in_%": 0, "share_of_the_valence_edge's_spins_on_one_axis_in_r²SCAN_in_%": null, "overall_share_of_the_valence_edge's_spins_on_one_axis_in_r²SCAN_in_%": null, "split-off_energy_of_the_conduction_edge_in_r²SCAN_in_eV": null, "spin_splitting_at_the_conduction_edge_in_r²SCAN_in_meV": 0, "linear_coefficient_of_the_conduction_edge's_spin_splitting_in_r²SCAN_in_eV_Å": 0, "share_of_Rashba's_pattern_in_the_conduction_edge's_spins_in_r²SCAN_in_%": 0, "share_of_the_conduction_edge's_spins_on_one_axis_in_r²SCAN_in_%": null, "overall_share_of_the_conduction_edge's_spins_on_one_axis_in_r²SCAN_in_%": null, "valley_splitting_of_the_valence_edge_in_r²SCAN_in_meV": 0}, "structure": {"cell": {"a": 17.595, "b": 4.084, "c": 10.542, "beta": 105.27}, "sites": [["Ga", "4i", 0.0629, 0, 0.0825], ["Ga", "4i", 0.2604, 0, 0.6987], ["Ga", "4i", 0.3623, 0, 0.5829], ["Te", "4i", 0.0409, 0, 0.3254], ["Te", "4i", 0.3395, 0, 0.3248], ["Te", "4i", 0.345, 0, 0.9481]], "relaxed_in": "r²SCAN+rVV10", "starting_structure": "a measured one from the Crystallography Open Database"}, "notes_on_the_results": {"notes": ["Band gap with the coupling: 1.28 eV, indirect, from the zone-boundary point k = (1, 0, −0.5) to a point near k = (0.95, 0, −0.3), against 1.33 eV without it. At the conduction edge's k-point the direct gap is only 34 meV wider. Here k is in the reciprocal axes of the conventional cell.", "Without the coupling, neither edge is a threefold level that lies clear of the other bands, so no split-off energy is given."]}, "run_times": {"this_calculation": ["r²SCAN single point, 2 runs (12 atoms): 17 s (36 k-points) and 28 s (120 k-points) on 4 vCPUs (Intel Xeon).", "r²SCAN single point with band energies (12 atoms, 36 k-points, bands at 63 k-points): 13 s on 16 vCPUs (Intel Xeon).", "r²SCAN single point with band energies, 3 runs (12 atoms, 36 k-points): from 22 s (bands at 11 k-points) to 25 s (bands at 22 k-points) on 4 vCPUs (Intel Xeon), summing to 70 s.", "r²SCAN+SOC single point with band energies (12 atoms, 36 k-points, with a search for the band edges over many further k-points): 14 min on 16 vCPUs (Intel Xeon).", "Together these used 3.9 vCPU-hours."]}}